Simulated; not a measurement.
{"formula": "NiCr3(PO4)4", "space_group": "Pm", "property": "band gap and magnetic moments under pressure", "method": {"name": "r²SCAN+U (U = 2.4 eV on Ni and 1 eV on Cr), from cells of slightly less and more volume with the shape and atoms relaxed, at 0 K", "program": "dft", "known_error": "In our tests of r²SCAN on nine mostly stiff crystals without moments, the gap's dE/d ln V was on average 1.0 eV from the measured one and its dE/dP 7 meV per GPa, though a soft crystal's error per GPa can be many times that, and those tests say nothing of a magnet's slopes."}, "notes": ["The remaining notes are on the crystal's structure and ground state.", "In our tests on oxides, the gap in r²SCAN with a U missed measured ones by 0.5 eV on average, and was about as often too wide as too narrow.", "r²SCAN+U can choose the wrong magnetic order, or give one to a crystal that really has none."], "caution": "Some of these results are doubtful; see the notes after them.", "values": {"gap_slope_with_pressure_meV_per_GPa": null, "gap_slope_with_log_volume_eV": null, "least_direct_gap_slope_with_log_volume_eV": 1.66, "log_moment_slope_with_log_volume": 0.14, "hydrostatic_bulk_modulus_GPa": 84.1}, "structure": {"cell": {"a": 4.692, "b": 5.639, "c": 9.756, "beta": 90.37}, "sites": [["Ni", "1a", 0.0305, 0, -0.0021], ["Cr", "1a", 0.4252, 0, 0.5012], ["Cr", "1b", 0.528, 0.5, 0.0453], ["Cr", "1b", 0.9223, 0.5, 0.5406], ["P", "1a", 0.5611, 0, 0.1843], ["P", "1a", 0.8638, 0, 0.6826], ["P", "1b", 0.0955, 0.5, 0.8627], ["P", "1b", 0.3586, 0.5, 0.359], ["O", "1a", 0.1809, 0, 0.6566], ["O", "1a", 0.2443, 0, 0.1679], ["O", "1a", 0.6506, 0, 0.3333], ["O", "1a", 0.7979, 0, 0.8318], ["O", "1b", 0.1462, 0.5, 0.7102], ["O", "1b", 0.2884, 0.5, 0.2074], ["O", "1b", 0.6769, 0.5, 0.3815], ["O", "1b", 0.7797, 0.5, 0.8922], ["O", "2c", 0.2574, 0.2942, 0.9389], ["O", "2c", 0.2071, 0.2897, 0.4364], ["O", "2c", 0.7047, 0.2154, 0.1058], ["O", "2c", 0.709, 0.2103, 0.6034]], "relaxed_in": "r²SCAN+U (U = 2.4 eV on Ni and 1 eV on Cr)", "starting_structure": "a calculated one from the Materials Project"}, "ground_state": {"method": "r²SCAN+U", "program": "dft", "energy_above_hull_meV_per_atom": 46, "band_gap_eV": 0.31, "magnetic_order": "antiferromagnetic"}, "notes_on_the_results": {"notes": ["With 1% less and more volume (steps of 0.01 in ln V), and the shape and atoms relaxed, in the same magnetic order, the pressure changes by +0.86 and −0.82 GPa, which is a bulk modulus of 84.1 GPa. Each 1% of volume changes a by 0.34%, b by 0.34% and c by 0.32%, and the angles too.", "The r²SCAN+U gap changes by −16 meV when squeezed and by +12 meV when stretched. Those make no single slope, as the top of the valence bands moves to another k-point when stretched. The squeezed side alone gives a dE/d ln V of 1.62 eV and the stretched side 1.16, and neither counts as a result.", "The least direct gap changes by −17 meV when squeezed and by +17 meV when stretched, so its dE/d ln V is 1.66 eV and its dE/dP is −19.8 meV per GPa.", "The integral of the spin density's size, which is 0.45 μB per atom, changes by −0.14% when squeezed and by +0.14% when stretched, so d ln m/d ln V is 0.14."]}, "run_times": {"this_property": ["r²SCAN+U relaxation in a fixed cell, 7 runs (48 atoms, 96 k-points, spin-polarised): from 92 s (1 step) to 6.0 min (7 steps) on 16 vCPUs (AMD EPYC), summing to 33 min.", "r²SCAN+U single point with band energies, 3 runs (48 atoms, 96 k-points, spin-polarised): from 1.9 min (bands at 72 k-points) to 2.2 min (bands at 73 k-points) on 16 vCPUs (AMD EPYC), summing to 6.0 min.", "Together these used 10 vCPU-hours."]}}